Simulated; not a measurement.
{"material": "amorphous SiO₂/largely crystalline HfO₂ with an oxide layer of 50% Ag and 50% Tl", "family": "dipole layers between amorphous silica and largely crystalline hafnia", "design": {"dopant": "Ag", "codopant": "Tl", "share": 50}, "added_cations_1e14_per_cm2": {"Ag": 3.63, "Tl": 3.63}, "method": "Learned potentials made this structure. NEP89 quenched the two films, and PET-MAD relaxed them, and then, with every mass set to 25 u, melted the middle of the stack at 5000 K, held it at 3200 K for 4.5 ps, cooled it to 1400 K in 9 ps and then to 100 K, and relaxed it. r²SCAN at 500 eV (PAW, Γ point, dipole correction) then relaxed it for up to 12 steps, towards 0.12 eV/Å. Atoms tagged 0 stayed where the potentials put them, and those tagged 2 moved as one body. The undoped stacks' and crystalline oxides' values were calculated beforehand in the DFT code, with the same PAW files. A threshold shift is the vacuum step of a blank, which is the same stack with a layer of HfO₂, less this stack's.", "check_against_measurements": "This method missed its check: for six elements, differences between mean shifts were 0.32 V off, where 0.25 was allowed and predicting no change gives 0.44. That supports a large change's direction, and not its size. The other quantities are unchecked. No measured shift was compared for Ag. No measured shift was compared for Tl.", "limits": "There is no silicon channel, gate metal or fixed charge, and the layer was put at the interface by hand. The potentials have no explicit long-range electrostatics. PET-MAD's energies favour large dipoles more than r²SCAN's do, so it probably exaggerates differences between layers. The slab's free faces can set its gap. The melt's height is fixed by an assumed volume for each oxide, which the added thickness mostly repeats.", "note": "This is one small glass. Its step scatters from glass to glass by 0.6 to 1.2 V, depending on the layer, so only the mean of many is a prediction. A state's shares are as the DFT code divides it among the atoms, and another division would give other shares.", "zero_of_the_shifts": "The blank only adds HfO₂ to HfO₂, which should shift nothing, yet its vacuum step lies 0.26 ± 0.05 V from that of the stack with no layer, for an unknown cause. So the zero of these shifts is unsure by about that much, and those from the blank were mostly more negative than the measured ones.", "threshold_shift_of_all_cells_V": {"mean": -0.949, "standard_error": 0.081, "cells": 123, "mean_from_the_stack_with_no_layer": -0.672}, "r2SCAN": {"vacuum_step_hafnia_less_silica_eV": -0.486, "slab_gap_eV": 2.451, "highest_filled_state_shares": {"O": 0.47, "Si": 0.0, "Hf": 0.02, "Ag": 0.37, "Tl": 0.13}, "lowest_empty_state_shares": {"O": 0.31, "Si": 0.0, "Hf": 0.05, "Ag": 0.52, "Tl": 0.12}, "threshold_shift_V": -0.49, "largest_force_left_eV_per_angstrom": 0.334, "dopants": {"Ag": {"effective_coordination_number": 2.21, "oxygen_bond_angstrom": 2.14, "share_of_its_oxygens_on_Si": 0.25, "share_of_its_oxygens_on_Hf": 0.75}, "Tl": {"effective_coordination_number": 2.92, "oxygen_bond_angstrom": 2.591, "share_of_its_oxygens_on_Si": 0.2, "share_of_its_oxygens_on_Hf": 0.8}}, "Si_O_Si_bridges": 47, "oxygens_on_one_Si": 2, "O_O_bonds": 0}, "structure_from_the_learned_potentials": {"cell_angstrom": [10.5, 10.5, 29.0], "elements": "O O O O O O Si O Si Si Si O O O O O Si Si Si O O O O O O Si Si Si O O O Si O O O O Si O O O O Si O O O O Si Si O O Si Si O O Si O O O O O Si Si Si Si O O O Si O O O Si O O Hf O O Hf O Hf O O O Hf O Hf O O O O Hf O Hf Hf Hf Hf O O O O O O Hf O O O Hf O Hf O O O O Hf O O Hf Hf O O O Hf O O Hf O Hf O O O Hf Hf O O O Hf Hf O O O O Hf O O Ag O Ag O Tl Ag Tl O Tl Ag O Tl", "tags": "101110011011010001010010011000100001011110010000100011110011111001010101211122122221221112212111211211222111121122221212211221122111221221112221111111111111", "positions_angstrom": [[7.993, 2.589, 9.944], [5.072, 6.774, 6.499], [5.94, 5.799, 9.741], [8.047, 4.464, 11.776], [0.936, 8.29, 12.02], [7.881, 7.636, 6.162], [1.552, 8.604, 6.504], [6.221, 8.396, 10.8], [4.383, 5.348, 9.722], [4.148, 9.952, 6.337], [8.913, 0.443, 12.994], [3.746, 6.384, 10.797], [2.979, 3.093, 6.406], [3.745, 2.068, 12.366], [3.766, 5.393, 8.229], [9.77, 1.144, 8.594], [4.413, 2.364, 6.638], [6.72, 9.877, 11.218], [8.202, 1.289, 8.997], [4.22, 3.842, 10.317], [1.189, 4.68, 7.988], [5.832, 3.13, 6.33], [2.55, 10.259, 12.252], [2.469, 7.542, 7.369], [9.342, 5.638, 5.441], [0.902, 6.739, 11.606], [3.915, 0.539, 11.829], [9.357, 4.074, 5.887], [6.7, 7.83, 8.354], [0.802, 9.751, 7.368], [1.057, 6.572, 9.983], [0.252, 5.694, 8.849], [4.373, 0.968, 5.79], [9.897, 6.681, 7.849], [2.63, 5.498, 5.906], [8.185, 6.807, 10.38], [3.447, 0.871, 8.791], [8.903, 0.38, 14.588], [0.788, 10.002, 10.058], [6.109, 2.837, 11.873], [9.983, 6.122, 12.085], [7.42, 2.819, 6.61], [1.883, 1.278, 8.608], [4.259, 4.628, 12.766], [0.444, 3.66, 5.8], [4.423, 2.023, 8.226], [1.805, 4.212, 6.531], [0.62, 0.262, 8.607], [7.93, 9.846, 12.297], [3.784, 10.035, 7.929], [9.432, 7.019, 6.308], [6.34, 7.835, 6.776], [5.433, 10.49, 12.067], [9.746, 4.815, 9.776], [6.734, 7.211, 9.824], [1.971, 5.954, 12.536], [8.34, 2.939, 5.201], [7.462, 1.465, 7.543], [4.191, 7.192, 13.395], [3.865, 0.54, 10.25], [4.586, 3.35, 11.828], [8.948, 5.529, 10.994], [3.597, 6.109, 12.405], [3.541, 6.37, 6.954], [8.438, 3.956, 7.286], [7.387, 0.125, 9.878], [2.795, 9.296, 5.632], [7.669, 2.922, 11.492], [5.598, 9.187, 6.212], [10.455, 0.188, 12.473], [0.24, 7.899, 5.765], [1.07, 9.848, 11.651], [7.822, 3.111, 21.78], [3.715, 4.864, 20.053], [2.319, 6.566, 19.613], [8.961, 4.855, 20.057], [7.822, 10.112, 21.781], [3.984, 1.357, 22.278], [10.071, 4.633, 16.226], [1.318, 6.606, 23.373], [7.866, 1.359, 23.738], [10.35, 6.608, 21.979], [10.349, 3.108, 21.981], [7.581, 3.097, 19.656], [2.613, 4.857, 23.749], [1.318, 3.106, 23.373], [1.223, 1.382, 20.011], [3.744, 3.058, 18.121], [1.191, 4.821, 19.798], [7.865, 4.859, 23.736], [6.573, 3.106, 23.367], [3.726, 8.357, 20.145], [9.236, 4.857, 22.265], [2.37, 3.143, 19.636], [5.061, 4.82, 18.258], [7.624, 10.092, 19.671], [0.172, 1.357, 23.793], [8.924, 6.621, 18.117], [8.485, 1.934, 12.469], [5.426, 1.356, 23.799], [3.747, 10.1, 18.176], [0.96, 10.235, 18.087], [1.319, 10.106, 23.373], [0.172, 4.858, 23.795], [2.572, 6.61, 21.791], [6.236, 10.095, 17.956], [10.219, 4.84, 18.298], [1.234, 8.363, 19.768], [5.005, 1.339, 18.547], [10.348, 10.106, 21.982], [8.978, 10.208, 18.17], [3.744, 1.363, 20.125], [5.096, 10.107, 21.986], [6.572, 6.606, 23.366], [2.613, 1.36, 23.75], [5.425, 8.356, 23.798], [4.999, 8.38, 18.581], [9.236, 1.357, 22.266], [0.974, 3.006, 18.03], [2.571, 3.111, 21.79], [7.823, 6.61, 21.78], [7.602, 6.631, 19.662], [3.703, 6.693, 18.099], [2.613, 8.359, 23.747], [3.985, 8.356, 22.276], [8.973, 8.365, 20.055], [10.267, 8.382, 18.267], [5.426, 4.856, 23.798], [7.865, 8.358, 23.735], [8.952, 3.003, 18.174], [2.325, 10.106, 19.653], [10.282, 1.368, 18.614], [0.171, 8.355, 23.795], [5.097, 3.106, 21.986], [6.463, 4.85, 19.746], [6.573, 10.105, 23.368], [9.236, 8.356, 22.265], [0.952, 6.57, 18.031], [8.972, 1.352, 20.17], [6.431, 8.428, 19.992], [5.097, 6.606, 21.984], [3.984, 4.856, 22.277], [2.571, 10.113, 21.791], [10.318, 8.496, 16.24], [7.544, 10.396, 16.17], [6.446, 1.29, 19.955], [7.546, 6.056, 16.3], [5.629, 4.819, 16.34], [1.654, 3.525, 15.593], [5.033, 6.083, 14.909], [2.451, 7.411, 15.791], [6.229, 2.943, 18.088], [0.769, 10.43, 15.339], [10.073, 6.574, 15.426], [6.195, 6.777, 18.135], [7.749, 3.124, 15.733]]}, "structure_after_r2SCAN": {"cell_angstrom": [10.5, 10.5, 29.0], "elements": "O O O O O O Si O Si Si Si O O O O O Si Si Si O O O O O O Si Si Si O O O Si O O O O Si O O O O Si O O O O Si Si O O Si Si O O Si O O O O O Si Si Si Si O O O Si O O O Si O O Hf O O Hf O Hf O O O Hf O Hf O O O O Hf O Hf Hf Hf Hf O O O O O O Hf O O O Hf O Hf O O O O Hf O O Hf Hf O O O Hf O O Hf O Hf O O O Hf Hf O O O Hf Hf O O O O Hf O O Ag O Ag O Tl Ag Tl O Tl Ag O Tl", "tags": "101110011011010001010010011000100001011110010000100011110011111001010101211122122221221112212111211211222111121122221212211221122111221221112221111111111111", "positions_angstrom": [[8.001, 2.59, 9.932], [5.072, 6.774, 6.499], [5.944, 5.786, 9.718], [8.069, 4.458, 11.772], [0.974, 8.281, 12.011], [7.881, 7.636, 6.162], [1.552, 8.604, 6.504], [6.242, 8.389, 10.801], [4.375, 5.366, 9.734], [4.148, 9.952, 6.337], [9.014, 0.433, 12.894], [3.795, 6.422, 10.821], [2.979, 3.093, 6.406], [3.776, 2.079, 12.371], [3.766, 5.393, 8.229], [9.77, 1.144, 8.594], [4.413, 2.364, 6.638], [6.754, 9.867, 11.215], [8.202, 1.289, 8.997], [4.19, 3.861, 10.326], [1.189, 4.68, 7.988], [5.832, 3.13, 6.33], [2.602, 10.248, 12.226], [2.469, 7.542, 7.369], [9.342, 5.638, 5.441], [0.922, 6.726, 11.6], [3.955, 0.554, 11.82], [9.357, 4.074, 5.887], [6.7, 7.83, 8.354], [0.802, 9.751, 7.368], [1.072, 6.562, 9.97], [0.252, 5.694, 8.849], [4.373, 0.968, 5.79], [9.897, 6.681, 7.849], [2.63, 5.498, 5.906], [8.191, 6.794, 10.362], [3.447, 0.871, 8.791], [9.2, 0.28, 14.46], [0.868, 9.929, 9.996], [6.117, 2.844, 11.824], [9.995, 6.128, 12.064], [7.42, 2.819, 6.61], [1.883, 1.278, 8.608], [4.334, 4.667, 12.764], [0.444, 3.66, 5.8], [4.423, 2.023, 8.226], [1.805, 4.212, 6.531], [0.62, 0.262, 8.607], [7.984, 9.832, 12.269], [3.784, 10.035, 7.929], [9.432, 7.019, 6.308], [6.34, 7.835, 6.776], [5.47, 10.493, 12.057], [9.751, 4.807, 9.763], [6.737, 7.198, 9.822], [1.991, 5.9, 12.49], [8.34, 2.939, 5.201], [7.462, 1.465, 7.543], [4.102, 7.237, 13.445], [3.903, 0.57, 10.243], [4.602, 3.376, 11.83], [8.963, 5.524, 10.985], [3.614, 6.126, 12.434], [3.541, 6.37, 6.954], [8.438, 3.956, 7.286], [7.403, 0.115, 9.866], [2.795, 9.296, 5.632], [7.682, 2.922, 11.484], [5.598, 9.187, 6.212], [10.516, 0.263, 12.276], [0.24, 7.899, 5.765], [1.135, 9.825, 11.598], [9.078, 4.408, 21.825], [4.967, 6.157, 20.101], [3.578, 7.853, 19.664], [10.212, 6.152, 20.102], [9.077, 11.41, 21.826], [5.239, 2.655, 22.322], [11.234, 5.877, 16.288], [2.573, 7.904, 23.417], [9.121, 2.657, 23.782], [11.605, 7.906, 22.023], [11.604, 4.406, 22.025], [8.819, 4.397, 19.7], [3.868, 6.154, 23.793], [2.574, 4.404, 23.418], [2.467, 2.679, 20.054], [4.988, 4.369, 18.174], [2.433, 6.128, 19.86], [9.121, 6.156, 23.78], [7.828, 4.403, 23.412], [4.965, 9.649, 20.2], [10.491, 6.155, 22.31], [3.614, 4.446, 19.689], [6.292, 6.125, 18.287], [8.892, 11.395, 19.72], [1.427, 2.654, 23.838], [10.188, 7.922, 18.171], [8.484, 1.915, 12.45], [6.681, 2.653, 23.843], [4.987, 11.398, 18.232], [2.2, 11.517, 18.144], [2.574, 11.403, 23.418], [1.427, 6.156, 23.839], [3.827, 7.908, 21.836], [7.446, 11.397, 18.112], [11.459, 6.141, 18.368], [2.48, 9.648, 19.816], [6.238, 2.655, 18.611], [11.604, 11.404, 22.027], [10.206, 11.496, 18.158], [4.982, 2.671, 20.174], [6.352, 11.404, 22.03], [7.828, 7.903, 23.411], [3.868, 2.658, 23.794], [6.68, 9.653, 23.843], [6.242, 9.664, 18.666], [10.491, 2.655, 22.31], [2.209, 4.316, 18.106], [3.826, 4.409, 21.835], [9.078, 7.908, 21.825], [8.858, 7.934, 19.698], [4.976, 7.972, 18.172], [3.869, 9.657, 23.792], [5.24, 9.654, 22.32], [10.239, 9.684, 20.09], [11.536, 9.67, 18.338], [6.681, 6.154, 23.843], [9.12, 9.656, 23.78], [10.188, 4.298, 18.228], [3.565, 11.406, 19.698], [11.536, 2.658, 18.651], [1.426, 9.653, 23.84], [6.352, 4.404, 22.03], [7.714, 6.161, 19.756], [7.828, 11.403, 23.412], [10.492, 9.654, 22.31], [2.223, 7.864, 18.057], [10.228, 2.626, 20.201], [7.692, 9.718, 20.057], [6.352, 7.903, 22.028], [5.239, 6.154, 22.322], [3.826, 11.41, 21.836], [11.678, 9.75, 16.253], [8.242, 11.037, 16.239], [7.694, 2.603, 20.008], [8.602, 7.617, 16.172], [6.815, 6.196, 16.341], [2.741, 4.685, 15.637], [5.461, 6.697, 14.895], [3.634, 9.025, 15.86], [7.477, 4.244, 18.114], [0.812, 11.821, 15.364], [11.249, 7.815, 15.552], [7.469, 8.102, 18.162], [8.969, 4.542, 15.867]]}, "run_times": ["melt and quench of 2 cells with the learned potential PET-MAD, 64 runs (156 atoms): 1,989 to 6,281 s each on 4 vCPUs (AMD EPYC, Intel Xeon).", "r²SCAN relaxation, 124 runs (156 atoms): 122 to 889 s each on 16 vCPUs (AMD EPYC, Intel Xeon).", "HSE06 single point, 4 runs (156 atoms): 450 to 810 s each on 16 vCPUs (AMD EPYC, Intel Xeon)."]}